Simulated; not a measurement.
{"formula": "Cs4Na2BiAs", "space_group": "P-6m2", "property": "relaxed structure and formation energy", "method": {"name": "r²SCAN+rVV10", "program": "dft"}, "notes": ["A learned potential took the relaxation's first steps, and DFT finished it. No distortion of lower symmetry was looked for, except any that an order of spins or orbitals brings, so the crystal may be unstable against one.", "The values with spin–orbit coupling rest on a further run, with no atom moved. All the others leave it out.", "The hull is built from a list of measured and predicted phases of these elements, in the same method. Most of those were relaxed by a learned potential and then loosely by DFT, which in a few left the potential's cell as it was.", "Without spin–orbit coupling, which lowers free atoms of Tl, Pb, Bi and Po, the cohesive energy is too high.", "A label such as Cs1 counts that element's sites, in the structure's order.", "Our list of phases has no other structure of this formula, so none was compared.", "Its two gaps alone don't show whether spin–orbit coupling has inverted the bands.", "Without spin–orbit coupling, the gap in r²SCAN+rVV10 of a compound of Pb, Bi or Po can be far wider than the real one, as it is in PbTe and Bi₂Te₃.", "With spin–orbit coupling a gap in r²SCAN+rVV10 is usually too narrow, unless the bands are inverted, so it needn't be nearer the real one than the gap without."], "caution": "Some of these results are doubtful; see the notes after them.", "structure": {"cell": {"a": 5.662, "c": 12.277}, "sites": [["Cs", "2g", 0, 0, 0.3445], ["Cs", "2h", "1/3", "2/3", 0.172], ["Na", "1e", "2/3", "1/3", 0], ["Na", "1f", "2/3", "1/3", 0.5], ["Bi", "1a", 0, 0, 0], ["As", "1d", "1/3", "2/3", 0.5]], "relaxed_in": "r²SCAN+rVV10", "before_relaxation": {"source": "a calculated one from the Open Quantum Materials Database", "space_group": "P-6m2", "cell": {"a": 5.669, "c": 12.828}, "sites": [["Cs", "2g", 0, 0, 0.3498], ["Cs", "2h", "1/3", "2/3", 0.1679], ["Na", "1e", "2/3", "1/3", 0], ["Na", "1f", "2/3", "1/3", 0.5], ["Bi", "1a", 0, 0, 0], ["As", "1d", "1/3", "2/3", 0.5]]}}, "values": {"formation_energy_eV_per_atom": -0.5, "energy_above_hull_meV_per_atom": 28, "cohesive_energy_eV_per_atom": 1.87, "band_gap_eV": 0.53, "gap_is_direct": true, "least_direct_gap_eV": 0.53, "density_g_per_cm3": 4.2, "volume_Å3_per_atom": 42.61, "magnetic_order": "none", "formation_energy_with_spin_orbit_eV_per_atom": -0.499, "band_gap_with_spin_orbit_eV": 0.16, "least_direct_gap_with_spin_orbit_eV": 0.16, "dimensions_of_bonding": 3, "is_polar": false, "nearest_neighbours_Å": {"Na–As": 3.27, "Na–Bi": 3.27, "Cs–As": 3.79, "Cs–Na": 3.79}, "neighbours": {"Cs1": "3 As at 3.79 Å, 3 Na at 3.79 Å, 4 Cs (1 at 3.82 and 3 at 3.90 Å) and 1 Bi at 4.23 Å", "Cs2": "3 Na at 3.89 Å, 3 Bi at 3.89 Å, 4 Cs (3 at 3.90 and 1 at 4.22 Å) and 1 As at 4.03 Å", "Na1": "3 Bi at 3.27 Å and 6 Cs at 3.89 Å", "Na2": "3 As at 3.27 Å [NaAs₃ trigonal plane]", "Bi": "3 Na at 3.27 Å and 8 Cs (6 at 3.89 and 2 at 4.23 Å)", "As": "3 Na at 3.27 Å and 8 Cs (6 at 3.79 and 2 at 4.03 Å)"}, "lowest_mixture_of_other_formulas": [{"formula": "Cs3Bi", "space_group": "Fm-3m", "share_of_atoms": 0.5, "formation_energy_eV_per_atom": -0.538, "structure_is_from": "the Materials Project"}, {"formula": "Na3As", "space_group": "P6_3/mmc", "share_of_atoms": 0.25, "formation_energy_eV_per_atom": -0.544, "structure_is_from": "the Materials Project"}, {"formula": "Cs2NaAs", "space_group": "P6_3/mmc", "share_of_atoms": 0.25, "formation_energy_eV_per_atom": -0.493, "structure_is_by_analogy": true}], "energy_above_that_mixture_meV_per_atom": 28}, "notes_on_the_results": {"notes": ["With a gap as narrow as this crystal's, r²SCAN+rVV10 can put the wrong valley lowest, as it does in Ge.", "Through its 3 As, Na2 shares corners with 6 Na (Na–As–Na 120°). That count leaves out Cs and Bi.", "The formation energy is relative to bcc Cs, bcc Na, rhombohedral Bi and grey As.", "No moments survive from a start with parallel spins.", "The band gap is direct, at Γ."], "on_the_method": {"known_error": "On compounds with a large volume per atom in our tests, it missed measured formation enthalpies by 0.06 eV per atom and volumes by 1.7% on average. Its competing phases and elements may have used any of our builds. Put on one zero, their energies agreed within 0.13 meV per atom in nine of ten, but about one magnetic run in fifty ended in another state."}}, "run_times": {"relaxation_and_ground_state": ["The learned potential PET-MAD, first guess at the structure, which DFT may not use (8 atoms): 10 s on 4 vCPUs (Intel Xeon).", "r²SCAN+rVV10 single point, 2 runs (8 atoms): 12 s (50 k-points) and 22 s (32 k-points, spin-polarised) on 4 vCPUs (Intel Xeon).", "r²SCAN+rVV10 relaxation (8 atoms, 75 k-points, 5 steps): 26 s on 4 vCPUs (Intel Xeon).", "r²SCAN+rVV10 relaxation (8 atoms, 147 k-points, 4 steps): 13 s on 16 vCPUs (Intel Xeon).", "r²SCAN+rVV10 single point with band energies (8 atoms, 108 k-points, bands at 60 k-points): 11 s on 16 vCPUs (Intel Xeon).", "r²SCAN+rVV10 single point with band energies (8 atoms, 108 k-points, bands at 3 k-points): 14 s on 4 vCPUs (Intel Xeon).", "r²SCAN+rVV10+SOC single point with band energies, 2 runs (8 atoms, 50 k-points): 13 s (bands at 9 k-points) and 15 s (with a search for the band edges over many further k-points) on 16 vCPUs (Intel Xeon).", "Together these used 19 vCPU-minutes."]}}